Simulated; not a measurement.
{"formula": "Ni5Pd", "space_group": "Cmmm", "property": "band gap", "method": {"name": "HSE06, without phonons or spin–orbit coupling", "program": "dft", "known_error": "In our tests HSE06 closed several narrow gaps, of up to 0.3 eV, and an optical one of 0.75 eV. A zero can also be false where the real crystal has a lower symmetry."}, "notes": ["The remaining notes are on the crystal's structure and ground state.", "r²SCAN can give a metal moments that are too large, or that the real one lacks, and can choose the wrong order."], "values": {"band_gap_eV": 0.0}, "structure": {"cell": {"a": 3.57, "b": 10.667, "c": 3.571}, "sites": [["Ni", "2a", 0, 0, 0], ["Ni", "4i", 0, 0.3283, 0], ["Ni", "4j", 0, 0.172, 0.5], ["Pd", "2c", 0.5, 0, 0.5]], "relaxed_in": "r²SCAN", "starting_structure": "a calculated one from the Alexandria database"}, "ground_state": {"method": "r²SCAN", "program": "dft", "energy_above_hull_meV_per_atom": 33, "band_gap_eV": 0.0, "magnetic_order": "ferromagnetic"}, "notes_on_the_results": {"notes": ["Neither spin has a gap at the Fermi level in HSE06."]}, "run_times": {"this_property": ["HSE06 single point with band energies (6 atoms, 288 k-points, bands at 8 k-points, spin-polarised): 8.9 min on 16 vCPUs (AMD EPYC).", "HSE06 single point (6 atoms, 288 k-points, spin-polarised): 2.3 min on 16 vCPUs (AMD EPYC).", "Together these used 3.0 vCPU-hours."]}}